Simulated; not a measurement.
{"formula": "PbTbCuSe3", "space_group": "Pnma", "property": "Bader charges", "method": {"name": "r²SCAN, with Bader's analysis of the density", "program": "our DFT code", "known_error": "In our tests on ten compounds of lanthanides with 4f in the core, our DFT code's charge on the lanthanide was 0.03 to 0.08 e higher than VASP's, and no other element's differed by more."}, "notes": ["A Bader charge is not an oxidation state: in a salt it's usually smaller, and in an alloy it also counts how the atoms share the space.", "Our own script averages the atoms' charges, and gives any maximum of the density on a bond between two like atoms of a non-metal or metalloid to those atoms.", "The values leave out spin–orbit coupling.", "The remaining notes are on the crystal's structure and ground state.", "Tb is calculated as trivalent, with its 4f electrons held in the core, so their moment and levels are left out. Its PAW file is pslibrary's, regenerated with an added f projector that was set by agreement with VASP.", "r²SCAN puts Cu's and Ag's filled d levels too high, so such a compound's gap is typically 0.6 to 1.1 eV too narrow, and can close.", "With spin–orbit coupling a gap in r²SCAN is usually too narrow, so it needn't be nearer the real one than the gap without.", "The ground state's values with spin–orbit coupling are our DFT code's without it, plus the changes that VASP finds in r²SCAN, since our DFT code can't add it with our PAW files that hold 4f electrons in the core."], "caution": "The crystal's structure or ground state is in some doubt; see the notes after the results.", "structure": {"cell": {"a": 10.653, "b": 4.06, "c": 13.563}, "sites": [["Pb", "4c", 0.2207, 0.25, 0.004], ["Tb", "4c", 0.4792, 0.25, 0.2422], ["Cu", "4c", 0.2648, 0.25, 0.7217], ["Se", "4c", 0.0914, 0.25, 0.606], ["Se", "4c", 0.2334, 0.25, 0.3294], ["Se", "4c", 0.4525, 0.25, 0.6155]], "relaxed_in": "r²SCAN", "starting_structure": "a calculated one from the Materials Project"}, "values": {"mean_charges_e": {"Pb": 1.07, "Tb": 1.85, "Cu": 0.3, "Se": -1.07}, "mean_basin_volumes_Å3": {"Pb": 24.9, "Tb": 16.6, "Cu": 14.3, "Se": 30.3}}, "ground_state": {"method": "r²SCAN", "program": "our DFT code", "energy_above_hull_meV_per_atom": 0, "magnetic_order_without_4f_moments": "none"}, "notes_on_the_results": {"notes": ["The remaining notes are on the crystal's structure and ground state.", "The ground state's band edges weren't searched for again with spin–orbit coupling, so its gap with that may be too wide."]}, "run_times": {"this_property": ["Our DFT code, r²SCAN single point with Bader charges (24 atoms, 72 k-points): 31 s on 16 vCPUs (AMD EPYC)."]}}